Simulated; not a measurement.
{"series": "On fluorinated monoclinic ZrO₂(-111), with 18.0 F per nm², one Zr atom takes 4 of an anionic ligand in exchange for the surface's halide", "what_changes": "the ligand", "about": "These values are gathered from the members' own records, and the series may have further members that aren't given here. A pair of members is compared in the methods that have both. The methods disagree on it if two put it in opposite orders, each by more than any stated margin, and it's otherwise too close to tell if one is within that margin. Signs are counted likewise. A percentage is null where the mean size is within the margin. Agreement between methods doesn't show that they're right.", "quantities": [{"quantity": "the energy to take up the last ligand from its acid, in eV", "methods_and_checks": ["A model of a step in thermal atomic layer etching. Materials and reagents are varied systematically, so this pair needn't be a known or workable etch. Each value is the energy of its equation's right side less the left, so a large positive one is a very unfavourable step. What isn't in square brackets is a gas. Each gas is the one written molecule, though some would condense or form dimers, as those of Al and Ga do strongly. Plane-wave PAW DFT, with no zero-point terms. Learned potentials proposed the structures, r²SCAN+rVV10 converged them, and any other method is a single point on those. RPBE has no dispersion term, so can put a state that dispersion binds, as it does a large adsorbed molecule, far too high. This sort missed our check against the temperatures at which chlorosilanes and TiCl₄ begin to etch fluoride powders, which tests only an order. Over 17 cases, the energy of an atom's whole removal from one flat face in r²SCAN+rVV10 put 28 of 38 like pairs (74%) in the measured order, where the mark was 75% and chance gives 50%. Those cases rest on seven slabs, and no other ligand or sort of surface was tested. With two or more ligands on the atom, one search alone can miss a far lower form. "], "members": [{"member": "Br", "note": "[Zr with 3 Br] + HBr → [Zr with 4 Br] + HF. It starts from a rebuilt surface, 0.85 eV below the prepared one in r²SCAN+rVV10, in which the Zr atom has already come out onto the surface, 6.4 Å from its site, and has 6 F as neighbours. An O and an F have also traded sites 8 Å from that atom, which gives 0.2 eV of that gain. The whole face can rebuild to a lower form. Its own record lists a doubt.", "r²SCAN+rVV10": 0.5, "HSE06-D3(BJ)": 0.3, "rev-vdW-DF2": 0.49, "RPBE": 0.66, "ωB97M-V": 0.48}, {"member": "CF₃COO", "note": "[Zr with 3 CF₃COO] + CF₃COOH → [Zr with 4 CF₃COO] + HF. It starts from a rebuilt surface, 0.85 eV below the prepared one in r²SCAN+rVV10, in which the Zr atom has already come out onto the surface, 6.4 Å from its site, and has 6 F as neighbours. An O and an F have also traded sites 8 Å from that atom, which gives 0.2 eV of that gain. With 3 CF₃COO, 1 of the surface's own O has changed site. That state's energy includes this, on which the methods can differ much. With 3 CF₃COO, the Zr atom has moved 5.8 Å from its place in the rebuilt surface. With 4 CF₃COO, 1 of the surface's own O has changed site. That state's energy includes this, on which the methods can differ much. With 4 CF₃COO, the Zr atom has moved 5.7 Å from its place in the rebuilt surface. The whole face can rebuild to a lower form. Its own record lists a doubt.", "r²SCAN+rVV10": -0.51, "rev-vdW-DF2": -0.29, "ωB97M-V": -0.59}, {"member": "CH₃", "note": "[Zr with 3 CH₃] + CH₄ → [Zr with 4 CH₃] + HF. It starts from a rebuilt surface, 0.85 eV below the prepared one in r²SCAN+rVV10, in which the Zr atom has already come out onto the surface, 6.4 Å from its site, and has 6 F as neighbours. An O and an F have also traded sites 8 Å from that atom, which gives 0.2 eV of that gain. With 3 CH₃, a form with a ligand on a neighbouring atom may lie lower. With 3 CH₃, 1 of the surface's own O has changed site. That state's energy includes this, on which the methods can differ much. With 3 CH₃, the Zr atom has moved 6.4 Å from its place in the rebuilt surface. With 4 CH₃, a form with a ligand on a neighbouring atom may lie lower. With 4 CH₃, 1 of the surface's own O has changed site. That state's energy includes this, on which the methods can differ much. With 4 CH₃, the Zr atom has moved 6.3 Å from its place in the rebuilt surface. The whole face can rebuild to a lower form. Its own record lists a doubt.", "r²SCAN+rVV10": 2.76, "HSE06-D3(BJ)": 2.58, "rev-vdW-DF2": 2.64, "ωB97M-V": 2.72}, {"member": "CH₃COO", "note": "[Zr with 3 CH₃COO] + CH₃COOH → [Zr with 4 CH₃COO] + HF. It starts from a rebuilt surface, 0.85 eV below the prepared one in r²SCAN+rVV10, in which the Zr atom has already come out onto the surface, 6.4 Å from its site, and has 6 F as neighbours. An O and an F have also traded sites 8 Å from that atom, which gives 0.2 eV of that gain. With 3 CH₃COO, 1 of the surface's own O has changed site. That state's energy includes this, on which the methods can differ much. With 3 CH₃COO, the Zr atom has moved 5.7 Å from its place in the rebuilt surface. With 4 CH₃COO, 1 of the surface's own O has changed site. That state's energy includes this, on which the methods can differ much. With 4 CH₃COO, the Zr atom has moved 5.7 Å from its place in the rebuilt surface. The whole face can rebuild to a lower form. Its own record lists a doubt.", "r²SCAN+rVV10": -0.34, "HSE06-D3(BJ)": -0.36, "rev-vdW-DF2": -0.22, "RPBE": 0.54, "ωB97M-V": -0.42}, {"member": "Cl", "note": "[Zr with 3 Cl] + HCl → [Zr with 4 Cl] + HF. It starts from a rebuilt surface, 0.85 eV below the prepared one in r²SCAN+rVV10, in which the Zr atom has already come out onto the surface, 6.4 Å from its site, and has 6 F as neighbours. An O and an F have also traded sites 8 Å from that atom, which gives 0.2 eV of that gain. The whole face can rebuild to a lower form. Its own record lists a doubt.", "r²SCAN+rVV10": 0.49, "HSE06-D3(BJ)": 0.34, "rev-vdW-DF2": 0.46, "RPBE": 0.6, "ωB97M-V": 0.48}, {"member": "C₂H₅", "note": "[Zr with 3 C₂H₅] + C₂H₆ → [Zr with 4 C₂H₅] + HF. It starts from a rebuilt surface, 0.85 eV below the prepared one in r²SCAN+rVV10, in which the Zr atom has already come out onto the surface, 6.4 Å from its site, and has 6 F as neighbours. An O and an F have also traded sites 8 Å from that atom, which gives 0.2 eV of that gain. With 3 C₂H₅, a form with a ligand on a neighbouring atom may lie lower. With 3 C₂H₅, 1 of the surface's own O has changed site. That state's energy includes this, on which the methods can differ much. With 3 C₂H₅, the Zr atom has moved 6.4 Å from its place in the rebuilt surface. With 4 C₂H₅, a form with a ligand on a neighbouring atom may lie lower. With 4 C₂H₅, 1 of the surface's own O has changed site. That state's energy includes this, on which the methods can differ much. With 4 C₂H₅, the Zr atom has moved 6.5 Å from its place in the rebuilt surface. With 4 C₂H₅, a ligand is mainly bonded to a neighbouring Zr atom. The whole face can rebuild to a lower form. Its own record lists a doubt.", "r²SCAN+rVV10": 3.02, "HSE06-D3(BJ)": 2.81, "rev-vdW-DF2": 2.9, "RPBE": 3.29, "ωB97M-V": 2.98}, {"member": "H", "note": "[Zr with 3 H] + H₂ → [Zr with 4 H] + HF. It starts from a rebuilt surface, 0.85 eV below the prepared one in r²SCAN+rVV10, in which the Zr atom has already come out onto the surface, 6.4 Å from its site, and has 6 F as neighbours. An O and an F have also traded sites 8 Å from that atom, which gives 0.2 eV of that gain. With 3 H, a form with a ligand on a neighbouring atom may lie lower. With 3 H, 1 H lies under the surface, and no way there was calculated. So that state's energy isn't that of binding on top. With 3 H, 2 of the surface's own O have changed site. That state's energy includes this, on which the methods can differ much. With 3 H, the Zr atom has sunk back towards the slab, which undoes part of the rebuilding. With 4 H, a form with a ligand on a neighbouring atom may lie lower. With 4 H, 1 H lies under the surface, and no way there was calculated. So that state's energy isn't that of binding on top. With 4 H, 2 of the surface's own O have changed site. That state's energy includes this, on which the methods can differ much. With 4 H, the Zr atom has sunk back towards the slab, which undoes part of the rebuilding. The whole face can rebuild to a lower form. Its own record lists a doubt.", "r²SCAN+rVV10": 2.13, "HSE06-D3(BJ)": 1.91, "rev-vdW-DF2": 2.09, "RPBE": 2.0, "ωB97M-V": 1.98}, {"member": "HCOO", "note": "[Zr with 3 HCOO] + HCOOH → [Zr with 4 HCOO] + HF. It starts from a rebuilt surface, 0.85 eV below the prepared one in r²SCAN+rVV10, in which the Zr atom has already come out onto the surface, 6.4 Å from its site, and has 6 F as neighbours. An O and an F have also traded sites 8 Å from that atom, which gives 0.2 eV of that gain. With 3 HCOO, 1 of the surface's own O has changed site. That state's energy includes this, on which the methods can differ much. With 3 HCOO, the Zr atom has moved 5.7 Å from its place in the rebuilt surface. With 4 HCOO, 1 of the surface's own O has changed site. That state's energy includes this, on which the methods can differ much. With 4 HCOO, the Zr atom has moved 5.7 Å from its place in the rebuilt surface. The whole face can rebuild to a lower form. Its own record lists a doubt.", "r²SCAN+rVV10": -0.3, "HSE06-D3(BJ)": -0.3, "rev-vdW-DF2": -0.18, "RPBE": 0.42, "ωB97M-V": -0.36}, {"member": "I", "note": "[Zr with 3 I] + HI → [Zr with 4 I] + HF. It starts from a rebuilt surface, 0.85 eV below the prepared one in r²SCAN+rVV10, in which the Zr atom has already come out onto the surface, 6.4 Å from its site, and has 6 F as neighbours. An O and an F have also traded sites 8 Å from that atom, which gives 0.2 eV of that gain. With 4 I, 1 of the surface's own O has changed site. That state's energy includes this, on which the methods can differ much. With 4 I, the Zr atom has moved 6.8 Å from its place in the rebuilt surface. The whole face can rebuild to a lower form. Its own record lists a doubt.", "r²SCAN+rVV10": 0.65, "HSE06-D3(BJ)": 0.2, "rev-vdW-DF2": 0.68, "RPBE": 1.18, "ωB97M-V": 0.59}, {"member": "NH₂", "note": "[Zr with 3 NH₂] + NH₃ → [Zr with 4 NH₂] + HF. It starts from a rebuilt surface, 0.85 eV below the prepared one in r²SCAN+rVV10, in which the Zr atom has already come out onto the surface, 6.4 Å from its site, and has 6 F as neighbours. An O and an F have also traded sites 8 Å from that atom, which gives 0.2 eV of that gain. With 3 NH₂, 1 of the surface's own O has changed site. That state's energy includes this, on which the methods can differ much. With 3 NH₂, the Zr atom has moved 6.5 Å from its place in the rebuilt surface. With 4 NH₂, 1 of the surface's own O has changed site. That state's energy includes this, on which the methods can differ much. With 4 NH₂, the Zr atom has moved 6.7 Å from its place in the rebuilt surface. The whole face can rebuild to a lower form. Its own record lists a doubt.", "HSE06-D3(BJ)": 0.85, "rev-vdW-DF2": 0.95, "RPBE": 1.18, "ωB97M-V": 0.94}, {"member": "NMe₂", "note": "[Zr with 3 NMe₂] + HNMe₂ → [Zr with 4 NMe₂] + HF. It starts from a rebuilt surface, 0.85 eV below the prepared one in r²SCAN+rVV10, in which the Zr atom has already come out onto the surface, 6.4 Å from its site, and has 6 F as neighbours. An O and an F have also traded sites 8 Å from that atom, which gives 0.2 eV of that gain. With 3 NMe₂, 1 of the surface's own O has changed site. That state's energy includes this, on which the methods can differ much. With 3 NMe₂, the Zr atom has moved 6.3 Å from its place in the rebuilt surface. With 4 NMe₂, 1 of the surface's own O has changed site. That state's energy includes this, on which the methods can differ much. With 4 NMe₂, the Zr atom has moved 6.2 Å from its place in the rebuilt surface. NMe₂ is dimethylamide. The whole face can rebuild to a lower form. Its own record lists a doubt.", "r²SCAN+rVV10": 1.31, "HSE06-D3(BJ)": 1.23, "rev-vdW-DF2": 1.27, "ωB97M-V": 1.27}, {"member": "OCH₃", "note": "[Zr with 3 OCH₃] + CH₃OH → [Zr with 4 OCH₃] + HF. It starts from a rebuilt surface, 0.85 eV below the prepared one in r²SCAN+rVV10, in which the Zr atom has already come out onto the surface, 6.4 Å from its site, and has 6 F as neighbours. An O and an F have also traded sites 8 Å from that atom, which gives 0.2 eV of that gain. With 3 OCH₃, 1 of the surface's own O has changed site. That state's energy includes this, on which the methods can differ much. With 3 OCH₃, the Zr atom has sunk back towards the slab, which undoes part of the rebuilding. With 4 OCH₃, 1 of the surface's own O has changed site. That state's energy includes this, on which the methods can differ much. With 4 OCH₃, the Zr atom has moved 6.5 Å from its place in the rebuilt surface. The whole face can rebuild to a lower form. Its own record lists a doubt.", "r²SCAN+rVV10": 0.42, "HSE06-D3(BJ)": 0.06, "rev-vdW-DF2": 0.0, "ωB97M-V": 0.33}, {"member": "OH", "note": "[Zr with 3 OH] + H₂O → [Zr with 4 OH] + HF. It starts from a rebuilt surface, 0.85 eV below the prepared one in r²SCAN+rVV10, in which the Zr atom has already come out onto the surface, 6.4 Å from its site, and has 6 F as neighbours. An O and an F have also traded sites 8 Å from that atom, which gives 0.2 eV of that gain. With 3 OH, 1 of the surface's own O has changed site. That state's energy includes this, on which the methods can differ much. With 3 OH, the Zr atom has sunk back towards the slab, which undoes part of the rebuilding. On the surface ZrH₄O₄F₂ is held as an anion, with a Bader charge of -1.2. With 4 OH, 1 OH lies under the surface, and no way there was calculated. So that state's energy isn't that of binding on top. With 4 OH, 1 of the surface's own O has changed site. That state's energy includes this, on which the methods can differ much. With 4 OH, the Zr atom has sunk back towards the slab, which undoes part of the rebuilding. By DFT, the surface with 4 OH on its Zr atom and 4 F fewer is metastable by about 0.2 eV. The whole face can rebuild to a lower form. Its own record lists a doubt.", "r²SCAN+rVV10": 0.66, "HSE06-D3(BJ)": 0.27, "rev-vdW-DF2": 0.29, "ωB97M-V": 0.58}, {"member": "OiPr", "note": "[Zr with 3 OiPr] + iPrOH → [Zr with 4 OiPr] + HF. It starts from a rebuilt surface, 0.85 eV below the prepared one in r²SCAN+rVV10, in which the Zr atom has already come out onto the surface, 6.4 Å from its site, and has 6 F as neighbours. An O and an F have also traded sites 8 Å from that atom, which gives 0.2 eV of that gain. With 3 OiPr, 1 of the surface's own O has changed site. That state's energy includes this, on which the methods can differ much. With 3 OiPr, the Zr atom has moved 6.6 Å from its place in the rebuilt surface. With 4 OiPr, 1 of the surface's own O has changed site. That state's energy includes this, on which the methods can differ much. With 4 OiPr, the Zr atom has moved 6.6 Å from its place in the rebuilt surface. OiPr is isopropoxide. The whole face can rebuild to a lower form. Its own record lists a doubt.", "r²SCAN+rVV10": 0.36, "rev-vdW-DF2": 0.38, "ωB97M-V": 0.22}, {"member": "SCH₃", "note": "[Zr with 3 SCH₃] + CH₃SH → [Zr with 4 SCH₃] + HF. It starts from a rebuilt surface, 0.85 eV below the prepared one in r²SCAN+rVV10, in which the Zr atom has already come out onto the surface, 6.4 Å from its site, and has 6 F as neighbours. An O and an F have also traded sites 8 Å from that atom, which gives 0.2 eV of that gain. With 3 SCH₃, 1 of the surface's own O has changed site. That state's energy includes this, on which the methods can differ much. With 3 SCH₃, the Zr atom has moved 6.5 Å from its place in the rebuilt surface. With 4 SCH₃, 1 of the surface's own O has changed site. That state's energy includes this, on which the methods can differ much. With 4 SCH₃, the Zr atom has moved 6.5 Å from its place in the rebuilt surface. By a learned potential, the surface with 4 SCH₃ on its Zr atom and 4 F fewer is metastable by about 0.2 eV. The whole face can rebuild to a lower form. Its own record lists a doubt.", "r²SCAN+rVV10": 0.76, "HSE06-D3(BJ)": 0.59, "RPBE": 1.06, "ωB97M-V": 0.8}, {"member": "acac", "note": "[Zr with 3 acac] + Hacac → [Zr with 4 acac] + HF. It starts from a rebuilt surface, 0.85 eV below the prepared one in r²SCAN+rVV10, in which the Zr atom has already come out onto the surface, 6.4 Å from its site, and has 6 F as neighbours. An O and an F have also traded sites 8 Å from that atom, which gives 0.2 eV of that gain. With 3 acac, 1 of the surface's own O has changed site. That state's energy includes this, on which the methods can differ much. With 3 acac, the Zr atom has moved 6.5 Å from its place in the rebuilt surface. With 4 acac, 1 of the surface's own O has changed site. That state's energy includes this, on which the methods can differ much. With 4 acac, the Zr atom has moved 6.4 Å from its place in the rebuilt surface. acac is acetylacetonate. By a learned potential, the surface with 4 acac on its Zr atom and 4 F fewer is metastable by about 0.5 eV. The whole face can rebuild to a lower form. Its own record lists a doubt.", "r²SCAN+rVV10": 0.65, "HSE06-D3(BJ)": 0.68, "rev-vdW-DF2": 0.75, "RPBE": 2.14, "ωB97M-V": 0.48}, {"member": "hfac", "note": "[Zr with 3 hfac] + Hhfac → [Zr with 4 hfac] + HF. It starts from a rebuilt surface, 0.85 eV below the prepared one in r²SCAN+rVV10, in which the Zr atom has already come out onto the surface, 6.4 Å from its site, and has 6 F as neighbours. An O and an F have also traded sites 8 Å from that atom, which gives 0.2 eV of that gain. With 3 hfac, 1 of the surface's own O has changed site. That state's energy includes this, on which the methods can differ much. With 3 hfac, the Zr atom has moved 6.5 Å from its place in the rebuilt surface. With 4 hfac, 1 of the surface's own O has changed site. That state's energy includes this, on which the methods can differ much. With 4 hfac, the Zr atom has moved 2.4 Å from its place in the rebuilt surface, and is already partly removed. hfac is hexafluoroacetylacetonate. The whole face can rebuild to a lower form. Its own record lists a doubt.", "r²SCAN+rVV10": 0.49, "HSE06-D3(BJ)": 0.7, "rev-vdW-DF2": 0.65, "RPBE": 1.87}, {"member": "tfac", "note": "[Zr with 3 tfac] + Htfac → [Zr with 4 tfac] + HF. It starts from a rebuilt surface, 0.85 eV below the prepared one in r²SCAN+rVV10, in which the Zr atom has already come out onto the surface, 6.4 Å from its site, and has 6 F as neighbours. An O and an F have also traded sites 8 Å from that atom, which gives 0.2 eV of that gain. With 3 tfac, 1 of the surface's own O has changed site. That state's energy includes this, on which the methods can differ much. With 3 tfac, the Zr atom has moved 6.6 Å from its place in the rebuilt surface. With 4 tfac, 1 of the surface's own O has changed site. That state's energy includes this, on which the methods can differ much. With 4 tfac, the Zr atom has moved 6.6 Å from its place in the rebuilt surface. With 4 tfac, a ligand is mainly bonded to a neighbouring Zr atom. tfac is trifluoroacetylacetonate. By a learned potential, the surface with 4 tfac on its Zr atom and 4 F fewer is metastable by about 0.5 eV. The whole face can rebuild to a lower form. Its own record lists a doubt.", "HSE06-D3(BJ)": 0.64, "rev-vdW-DF2": 0.58, "ωB97M-V": 0.31}]}, {"quantity": "the energy for the atom to leave with its ligands, in eV", "methods_and_checks": ["A model of a step in thermal atomic layer etching. Materials and reagents are varied systematically, so this pair needn't be a known or workable etch. Each value is the energy of its equation's right side less the left, so a large positive one is a very unfavourable step. What isn't in square brackets is a gas. Each gas is the one written molecule, though some would condense or form dimers, as those of Al and Ga do strongly. Plane-wave PAW DFT, with no zero-point terms. Learned potentials proposed the structures, r²SCAN+rVV10 converged them, and any other method is a single point on those. RPBE has no dispersion term, so can put a state that dispersion binds, as it does a large adsorbed molecule, far too high. This sort missed our check against the temperatures at which chlorosilanes and TiCl₄ begin to etch fluoride powders, which tests only an order. Over 17 cases, the energy of an atom's whole removal from one flat face in r²SCAN+rVV10 put 28 of 38 like pairs (74%) in the measured order, where the mark was 75% and chance gives 50%. Those cases rest on seven slabs, and no other ligand or sort of surface was tested. With two or more ligands on the atom, one search alone can miss a far lower form. "], "members": [{"member": "Br", "note": "[Zr with 4 Br] → [vacancy] + ZrBr₄. It starts from a rebuilt surface, 0.85 eV below the prepared one in r²SCAN+rVV10, in which the Zr atom has already come out onto the surface, 6.4 Å from its site, and has 6 F as neighbours. An O and an F have also traded sites 8 Å from that atom, which gives 0.2 eV of that gain. The whole face can rebuild to a lower form. Its own record lists a doubt.", "r²SCAN+rVV10": 2.16, "HSE06-D3(BJ)": 2.25, "rev-vdW-DF2": 1.66, "RPBE": 0.08, "ωB97M-V": 2.3}, {"member": "CF₃COO", "note": "[Zr with 4 CF₃COO] → [vacancy] + Zr(CF₃COO)₄. It starts from a rebuilt surface, 0.85 eV below the prepared one in r²SCAN+rVV10, in which the Zr atom has already come out onto the surface, 6.4 Å from its site, and has 6 F as neighbours. An O and an F have also traded sites 8 Å from that atom, which gives 0.2 eV of that gain. With 4 CF₃COO, 1 of the surface's own O has changed site. That state's energy includes this, on which the methods can differ much. With 4 CF₃COO, the Zr atom has moved 5.7 Å from its place in the rebuilt surface. The whole face can rebuild to a lower form. Its own record lists a doubt.", "r²SCAN+rVV10": 4.84, "HSE06-D3(BJ)": 4.56, "rev-vdW-DF2": 3.77, "ωB97M-V": 5.15}, {"member": "CH₃", "note": "[Zr with 4 CH₃] → [vacancy] + Zr(CH₃)₄. It starts from a rebuilt surface, 0.85 eV below the prepared one in r²SCAN+rVV10, in which the Zr atom has already come out onto the surface, 6.4 Å from its site, and has 6 F as neighbours. An O and an F have also traded sites 8 Å from that atom, which gives 0.2 eV of that gain. With 4 CH₃, a form with a ligand on a neighbouring atom may lie lower. With 4 CH₃, 1 of the surface's own O has changed site. That state's energy includes this, on which the methods can differ much. With 4 CH₃, the Zr atom has moved 6.3 Å from its place in the rebuilt surface. The whole face can rebuild to a lower form. Its own record lists a doubt.", "r²SCAN+rVV10": 2.4, "HSE06-D3(BJ)": 2.34, "ωB97M-V": 2.56}, {"member": "CH₃COO", "note": "[Zr with 4 CH₃COO] → [vacancy] + Zr(CH₃COO)₄. It starts from a rebuilt surface, 0.85 eV below the prepared one in r²SCAN+rVV10, in which the Zr atom has already come out onto the surface, 6.4 Å from its site, and has 6 F as neighbours. An O and an F have also traded sites 8 Å from that atom, which gives 0.2 eV of that gain. With 4 CH₃COO, 1 of the surface's own O has changed site. That state's energy includes this, on which the methods can differ much. With 4 CH₃COO, the Zr atom has moved 5.7 Å from its place in the rebuilt surface. The whole face can rebuild to a lower form. Its own record lists a doubt.", "r²SCAN+rVV10": 4.76, "HSE06-D3(BJ)": 4.77, "rev-vdW-DF2": 3.88, "RPBE": 0.17, "ωB97M-V": 5.11}, {"member": "Cl", "note": "[Zr with 4 Cl] → [vacancy] + ZrCl₄. It starts from a rebuilt surface, 0.85 eV below the prepared one in r²SCAN+rVV10, in which the Zr atom has already come out onto the surface, 6.4 Å from its site, and has 6 F as neighbours. An O and an F have also traded sites 8 Å from that atom, which gives 0.2 eV of that gain. The whole face can rebuild to a lower form. Its own record lists a doubt.", "r²SCAN+rVV10": 2.22, "HSE06-D3(BJ)": 2.21, "rev-vdW-DF2": 1.73, "RPBE": 0.23, "ωB97M-V": 2.34}, {"member": "C₂H₅", "note": "[Zr with 4 C₂H₅] → [vacancy] + Zr(C₂H₅)₄. It starts from a rebuilt surface, 0.85 eV below the prepared one in r²SCAN+rVV10, in which the Zr atom has already come out onto the surface, 6.4 Å from its site, and has 6 F as neighbours. An O and an F have also traded sites 8 Å from that atom, which gives 0.2 eV of that gain. With 4 C₂H₅, a form with a ligand on a neighbouring atom may lie lower. With 4 C₂H₅, 1 of the surface's own O has changed site. That state's energy includes this, on which the methods can differ much. With 4 C₂H₅, the Zr atom has moved 6.5 Å from its place in the rebuilt surface. With 4 C₂H₅, a ligand is mainly bonded to a neighbouring Zr atom. The whole face can rebuild to a lower form. Its own record lists a doubt.", "r²SCAN+rVV10": 2.71, "HSE06-D3(BJ)": 2.71, "rev-vdW-DF2": 2.07}, {"member": "H", "note": "[Zr with 4 H] → [vacancy] + ZrH₄. It starts from a rebuilt surface, 0.85 eV below the prepared one in r²SCAN+rVV10, in which the Zr atom has already come out onto the surface, 6.4 Å from its site, and has 6 F as neighbours. An O and an F have also traded sites 8 Å from that atom, which gives 0.2 eV of that gain. With 4 H, a form with a ligand on a neighbouring atom may lie lower. With 4 H, 1 H lies under the surface, and no way there was calculated. So that state's energy isn't that of binding on top. With 4 H, 2 of the surface's own O have changed site. That state's energy includes this, on which the methods can differ much. With 4 H, the Zr atom has sunk back towards the slab, which undoes part of the rebuilding. The whole face can rebuild to a lower form. Its own record lists a doubt.", "r²SCAN+rVV10": 4.26, "HSE06-D3(BJ)": 4.31, "rev-vdW-DF2": 3.71, "RPBE": 1.46, "ωB97M-V": 4.09}, {"member": "HCOO", "note": "[Zr with 4 HCOO] → [vacancy] + Zr(HCOO)₄. It starts from a rebuilt surface, 0.85 eV below the prepared one in r²SCAN+rVV10, in which the Zr atom has already come out onto the surface, 6.4 Å from its site, and has 6 F as neighbours. An O and an F have also traded sites 8 Å from that atom, which gives 0.2 eV of that gain. With 4 HCOO, 1 of the surface's own O has changed site. That state's energy includes this, on which the methods can differ much. With 4 HCOO, the Zr atom has moved 5.7 Å from its place in the rebuilt surface. The whole face can rebuild to a lower form. Its own record lists a doubt.", "r²SCAN+rVV10": 4.53, "HSE06-D3(BJ)": 4.49, "rev-vdW-DF2": 3.7, "RPBE": 0.52, "ωB97M-V": 4.83}, {"member": "I", "note": "[Zr with 4 I] → [vacancy] + ZrI₄. It starts from a rebuilt surface, 0.85 eV below the prepared one in r²SCAN+rVV10, in which the Zr atom has already come out onto the surface, 6.4 Å from its site, and has 6 F as neighbours. An O and an F have also traded sites 8 Å from that atom, which gives 0.2 eV of that gain. With 4 I, 1 of the surface's own O has changed site. That state's energy includes this, on which the methods can differ much. With 4 I, the Zr atom has moved 6.8 Å from its place in the rebuilt surface. The whole face can rebuild to a lower form. Its own record lists a doubt.", "r²SCAN+rVV10": 2.1, "HSE06-D3(BJ)": 2.49, "rev-vdW-DF2": 1.56, "ωB97M-V": 2.33}, {"member": "NH₂", "note": "[Zr with 4 NH₂] → [vacancy] + Zr(NH₂)₄. It starts from a rebuilt surface, 0.85 eV below the prepared one in r²SCAN+rVV10, in which the Zr atom has already come out onto the surface, 6.4 Å from its site, and has 6 F as neighbours. An O and an F have also traded sites 8 Å from that atom, which gives 0.2 eV of that gain. With 4 NH₂, 1 of the surface's own O has changed site. That state's energy includes this, on which the methods can differ much. With 4 NH₂, the Zr atom has moved 6.7 Å from its place in the rebuilt surface. The whole face can rebuild to a lower form. Its own record lists a doubt.", "r²SCAN+rVV10": 4.57, "HSE06-D3(BJ)": 4.58, "rev-vdW-DF2": 3.82, "RPBE": 1.04, "ωB97M-V": 4.78}, {"member": "NMe₂", "note": "[Zr with 4 NMe₂] → [vacancy] + Zr(NMe₂)₄. It starts from a rebuilt surface, 0.85 eV below the prepared one in r²SCAN+rVV10, in which the Zr atom has already come out onto the surface, 6.4 Å from its site, and has 6 F as neighbours. An O and an F have also traded sites 8 Å from that atom, which gives 0.2 eV of that gain. With 4 NMe₂, 1 of the surface's own O has changed site. That state's energy includes this, on which the methods can differ much. With 4 NMe₂, the Zr atom has moved 6.2 Å from its place in the rebuilt surface. The whole face can rebuild to a lower form. Its own record lists a doubt.", "r²SCAN+rVV10": 3.43, "HSE06-D3(BJ)": 3.26, "rev-vdW-DF2": 2.61, "RPBE": -1.14, "ωB97M-V": 3.66}, {"member": "OCH₃", "note": "[Zr with 4 OCH₃] → [vacancy] + Zr(OCH₃)₄. It starts from a rebuilt surface, 0.85 eV below the prepared one in r²SCAN+rVV10, in which the Zr atom has already come out onto the surface, 6.4 Å from its site, and has 6 F as neighbours. An O and an F have also traded sites 8 Å from that atom, which gives 0.2 eV of that gain. With 4 OCH₃, 1 of the surface's own O has changed site. That state's energy includes this, on which the methods can differ much. With 4 OCH₃, the Zr atom has moved 6.5 Å from its place in the rebuilt surface. The whole face can rebuild to a lower form. Its own record lists a doubt.", "r²SCAN+rVV10": 4.06, "HSE06-D3(BJ)": 3.91, "rev-vdW-DF2": 3.31, "RPBE": 0.18, "ωB97M-V": 4.24}, {"member": "OH", "note": "[Zr with 4 OH] → [vacancy] + Zr(OH)₄. It starts from a rebuilt surface, 0.85 eV below the prepared one in r²SCAN+rVV10, in which the Zr atom has already come out onto the surface, 6.4 Å from its site, and has 6 F as neighbours. An O and an F have also traded sites 8 Å from that atom, which gives 0.2 eV of that gain. On the surface ZrH₄O₄F₂ is held as an anion, with a Bader charge of -1.2. With 4 OH, 1 OH lies under the surface, and no way there was calculated. So that state's energy isn't that of binding on top. With 4 OH, 1 of the surface's own O has changed site. That state's energy includes this, on which the methods can differ much. With 4 OH, the Zr atom has sunk back towards the slab, which undoes part of the rebuilding. By DFT, the surface with 4 OH on its Zr atom and 4 F fewer is metastable by about 0.2 eV. The whole face can rebuild to a lower form. Its own record lists a doubt.", "r²SCAN+rVV10": 4.01, "HSE06-D3(BJ)": 4.01, "rev-vdW-DF2": 3.29, "RPBE": 0.8, "ωB97M-V": 4.1}, {"member": "OiPr", "note": "[Zr with 4 OiPr] → [vacancy] + Zr(OiPr)₄. It starts from a rebuilt surface, 0.85 eV below the prepared one in r²SCAN+rVV10, in which the Zr atom has already come out onto the surface, 6.4 Å from its site, and has 6 F as neighbours. An O and an F have also traded sites 8 Å from that atom, which gives 0.2 eV of that gain. With 4 OiPr, 1 of the surface's own O has changed site. That state's energy includes this, on which the methods can differ much. With 4 OiPr, the Zr atom has moved 6.6 Å from its place in the rebuilt surface. The whole face can rebuild to a lower form. Its own record lists a doubt.", "r²SCAN+rVV10": 4.34, "HSE06-D3(BJ)": 4.15, "rev-vdW-DF2": 3.38, "ωB97M-V": 4.66}, {"member": "SCH₃", "note": "[Zr with 4 SCH₃] → [vacancy] + Zr(SCH₃)₄. It starts from a rebuilt surface, 0.85 eV below the prepared one in r²SCAN+rVV10, in which the Zr atom has already come out onto the surface, 6.4 Å from its site, and has 6 F as neighbours. An O and an F have also traded sites 8 Å from that atom, which gives 0.2 eV of that gain. With 4 SCH₃, 1 of the surface's own O has changed site. That state's energy includes this, on which the methods can differ much. With 4 SCH₃, the Zr atom has moved 6.5 Å from its place in the rebuilt surface. By a learned potential, the surface with 4 SCH₃ on its Zr atom and 4 F fewer is metastable by about 0.2 eV. The whole face can rebuild to a lower form. Its own record lists a doubt.", "r²SCAN+rVV10": 3.63, "HSE06-D3(BJ)": 3.91, "rev-vdW-DF2": 3.02, "RPBE": 0.08, "ωB97M-V": 3.83}, {"member": "acac", "note": "[Zr with 4 acac] → [vacancy] + Zr(acac)₄. It starts from a rebuilt surface, 0.85 eV below the prepared one in r²SCAN+rVV10, in which the Zr atom has already come out onto the surface, 6.4 Å from its site, and has 6 F as neighbours. An O and an F have also traded sites 8 Å from that atom, which gives 0.2 eV of that gain. With 4 acac, 1 of the surface's own O has changed site. That state's energy includes this, on which the methods can differ much. With 4 acac, the Zr atom has moved 6.4 Å from its place in the rebuilt surface. By a learned potential, the surface with 4 acac on its Zr atom and 4 F fewer is metastable by about 0.5 eV. The whole face can rebuild to a lower form. Its own record lists a doubt.", "r²SCAN+rVV10": 3.55, "HSE06-D3(BJ)": 3.76, "rev-vdW-DF2": 2.79, "ωB97M-V": 3.82}, {"member": "hfac", "note": "[Zr with 4 hfac] → [vacancy] + Zr(hfac)₄. It starts from a rebuilt surface, 0.85 eV below the prepared one in r²SCAN+rVV10, in which the Zr atom has already come out onto the surface, 6.4 Å from its site, and has 6 F as neighbours. An O and an F have also traded sites 8 Å from that atom, which gives 0.2 eV of that gain. With 4 hfac, 1 of the surface's own O has changed site. That state's energy includes this, on which the methods can differ much. With 4 hfac, the Zr atom has moved 2.4 Å from its place in the rebuilt surface, and is already partly removed. The whole face can rebuild to a lower form. Its own record lists a doubt.", "r²SCAN+rVV10": 2.71, "HSE06-D3(BJ)": 2.18, "rev-vdW-DF2": 1.64, "RPBE": -2.47, "ωB97M-V": 2.78}, {"member": "tfac", "note": "[Zr with 4 tfac] → [vacancy] + Zr(tfac)₄. It starts from a rebuilt surface, 0.85 eV below the prepared one in r²SCAN+rVV10, in which the Zr atom has already come out onto the surface, 6.4 Å from its site, and has 6 F as neighbours. An O and an F have also traded sites 8 Å from that atom, which gives 0.2 eV of that gain. With 4 tfac, 1 of the surface's own O has changed site. That state's energy includes this, on which the methods can differ much. With 4 tfac, the Zr atom has moved 6.6 Å from its place in the rebuilt surface. With 4 tfac, a ligand is mainly bonded to a neighbouring Zr atom. By a learned potential, the surface with 4 tfac on its Zr atom and 4 F fewer is metastable by about 0.5 eV. The whole face can rebuild to a lower form. Its own record lists a doubt.", "r²SCAN+rVV10": 3.29, "HSE06-D3(BJ)": 3.16, "rev-vdW-DF2": 2.39, "ωB97M-V": 3.43}]}, {"quantity": "the energy of the whole removal from this site, in eV", "methods_and_checks": ["A model of a step in thermal atomic layer etching. Materials and reagents are varied systematically, so this pair needn't be a known or workable etch. Each value is the energy of its equation's right side less the left, so a large positive one is a very unfavourable step. What isn't in square brackets is a gas. Each gas is the one written molecule, though some would condense or form dimers, as those of Al and Ga do strongly. Plane-wave PAW DFT, with no zero-point terms. Learned potentials proposed the structures, r²SCAN+rVV10 converged them, and any other method is a single point on those. RPBE has no dispersion term, so can put a state that dispersion binds, as it does a large adsorbed molecule, far too high. This sort missed our check against the temperatures at which chlorosilanes and TiCl₄ begin to etch fluoride powders, which tests only an order. Over 17 cases, the energy of an atom's whole removal from one flat face in r²SCAN+rVV10 put 28 of 38 like pairs (74%) in the measured order, where the mark was 75% and chance gives 50%. Those cases rest on seven slabs, and no other ligand or sort of surface was tested. With two or more ligands on the atom, one search alone can miss a far lower form. "], "members": [{"member": "Br", "note": "[surface] + 4 HBr → [vacancy] + ZrBr₄ + 4 HF. It starts from a rebuilt surface, 0.85 eV below the prepared one in r²SCAN+rVV10, in which the Zr atom has already come out onto the surface, 6.4 Å from its site, and has 6 F as neighbours. An O and an F have also traded sites 8 Å from that atom, which gives 0.2 eV of that gain. The whole face can rebuild to a lower form. Its own record lists a doubt.", "r²SCAN+rVV10": 3.35, "HSE06-D3(BJ)": 2.87, "rev-vdW-DF2": 2.94, "RPBE": 1.82, "ωB97M-V": 3.55}, {"member": "CF₃COO", "note": "[surface] + 4 CF₃COOH → [vacancy] + Zr(CF₃COO)₄ + 4 HF. It starts from a rebuilt surface, 0.85 eV below the prepared one in r²SCAN+rVV10, in which the Zr atom has already come out onto the surface, 6.4 Å from its site, and has 6 F as neighbours. An O and an F have also traded sites 8 Å from that atom, which gives 0.2 eV of that gain. The whole face can rebuild to a lower form. Its own record lists a doubt.", "r²SCAN+rVV10": 3.41, "HSE06-D3(BJ)": 3.35, "rev-vdW-DF2": 3.12, "RPBE": 2.74, "ωB97M-V": 3.42}, {"member": "CH₃", "note": "[surface] + 4 CH₄ → [vacancy] + Zr(CH₃)₄ + 4 HF. It starts from a rebuilt surface, 0.85 eV below the prepared one in r²SCAN+rVV10, in which the Zr atom has already come out onto the surface, 6.4 Å from its site, and has 6 F as neighbours. An O and an F have also traded sites 8 Å from that atom, which gives 0.2 eV of that gain. The whole face can rebuild to a lower form. Its own record lists a doubt.", "r²SCAN+rVV10": 12.66, "HSE06-D3(BJ)": 11.98, "rev-vdW-DF2": 11.92, "RPBE": 10.66, "ωB97M-V": 12.54}, {"member": "CH₃COO", "note": "[surface] + 4 CH₃COOH → [vacancy] + Zr(CH₃COO)₄ + 4 HF. It starts from a rebuilt surface, 0.85 eV below the prepared one in r²SCAN+rVV10, in which the Zr atom has already come out onto the surface, 6.4 Å from its site, and has 6 F as neighbours. An O and an F have also traded sites 8 Å from that atom, which gives 0.2 eV of that gain. The whole face can rebuild to a lower form. Its own record lists a doubt.", "r²SCAN+rVV10": 3.03, "HSE06-D3(BJ)": 2.97, "rev-vdW-DF2": 2.75, "RPBE": 2.43, "ωB97M-V": 3.04}, {"member": "Cl", "note": "[surface] + 4 HCl → [vacancy] + ZrCl₄ + 4 HF. It starts from a rebuilt surface, 0.85 eV below the prepared one in r²SCAN+rVV10, in which the Zr atom has already come out onto the surface, 6.4 Å from its site, and has 6 F as neighbours. An O and an F have also traded sites 8 Å from that atom, which gives 0.2 eV of that gain. The whole face can rebuild to a lower form. Its own record lists a doubt.", "r²SCAN+rVV10": 3.44, "HSE06-D3(BJ)": 3.02, "rev-vdW-DF2": 2.98, "RPBE": 1.86, "ωB97M-V": 3.58}, {"member": "C₂H₅", "note": "[surface] + 4 C₂H₆ → [vacancy] + Zr(C₂H₅)₄ + 4 HF. It starts from a rebuilt surface, 0.85 eV below the prepared one in r²SCAN+rVV10, in which the Zr atom has already come out onto the surface, 6.4 Å from its site, and has 6 F as neighbours. An O and an F have also traded sites 8 Å from that atom, which gives 0.2 eV of that gain. The whole face can rebuild to a lower form. Its own record lists a doubt.", "r²SCAN+rVV10": 12.95, "HSE06-D3(BJ)": 12.31, "rev-vdW-DF2": 12.19, "RPBE": 11.24, "ωB97M-V": 12.89}, {"member": "H", "note": "[surface] + 4 H₂ → [vacancy] + ZrH₄ + 4 HF. It starts from a rebuilt surface, 0.85 eV below the prepared one in r²SCAN+rVV10, in which the Zr atom has already come out onto the surface, 6.4 Å from its site, and has 6 F as neighbours. An O and an F have also traded sites 8 Å from that atom, which gives 0.2 eV of that gain. The whole face can rebuild to a lower form. Its own record lists a doubt.", "r²SCAN+rVV10": 12.35, "HSE06-D3(BJ)": 11.4, "rev-vdW-DF2": 11.65, "RPBE": 10.01, "ωB97M-V": 11.88}, {"member": "HCOO", "note": "[surface] + 4 HCOOH → [vacancy] + Zr(HCOO)₄ + 4 HF. It starts from a rebuilt surface, 0.85 eV below the prepared one in r²SCAN+rVV10, in which the Zr atom has already come out onto the surface, 6.4 Å from its site, and has 6 F as neighbours. An O and an F have also traded sites 8 Å from that atom, which gives 0.2 eV of that gain. The whole face can rebuild to a lower form. Its own record lists a doubt.", "r²SCAN+rVV10": 3.39, "HSE06-D3(BJ)": 3.35, "rev-vdW-DF2": 3.14, "RPBE": 2.74, "ωB97M-V": 3.39}, {"member": "I", "note": "[surface] + 4 HI → [vacancy] + ZrI₄ + 4 HF. It starts from a rebuilt surface, 0.85 eV below the prepared one in r²SCAN+rVV10, in which the Zr atom has already come out onto the surface, 6.4 Å from its site, and has 6 F as neighbours. An O and an F have also traded sites 8 Å from that atom, which gives 0.2 eV of that gain. The whole face can rebuild to a lower form. Its own record lists a doubt.", "r²SCAN+rVV10": 3.8, "HSE06-D3(BJ)": 3.2, "rev-vdW-DF2": 3.41, "RPBE": 2.29, "ωB97M-V": 4.09}, {"member": "NH₂", "note": "[surface] + 4 NH₃ → [vacancy] + Zr(NH₂)₄ + 4 HF. It starts from a rebuilt surface, 0.85 eV below the prepared one in r²SCAN+rVV10, in which the Zr atom has already come out onto the surface, 6.4 Å from its site, and has 6 F as neighbours. An O and an F have also traded sites 8 Å from that atom, which gives 0.2 eV of that gain. The whole face can rebuild to a lower form. Its own record lists a doubt.", "r²SCAN+rVV10": 7.95, "HSE06-D3(BJ)": 7.44, "rev-vdW-DF2": 7.22, "RPBE": 6.17, "ωB97M-V": 7.82}, {"member": "NMe₂", "note": "[surface] + 4 HNMe₂ → [vacancy] + Zr(NMe₂)₄ + 4 HF. It starts from a rebuilt surface, 0.85 eV below the prepared one in r²SCAN+rVV10, in which the Zr atom has already come out onto the surface, 6.4 Å from its site, and has 6 F as neighbours. An O and an F have also traded sites 8 Å from that atom, which gives 0.2 eV of that gain. The whole face can rebuild to a lower form. Its own record lists a doubt.", "r²SCAN+rVV10": 7.57, "HSE06-D3(BJ)": 7.09, "rev-vdW-DF2": 6.8, "RPBE": 6.22, "ωB97M-V": 7.63}, {"member": "OCH₃", "note": "[surface] + 4 CH₃OH → [vacancy] + Zr(OCH₃)₄ + 4 HF. It starts from a rebuilt surface, 0.85 eV below the prepared one in r²SCAN+rVV10, in which the Zr atom has already come out onto the surface, 6.4 Å from its site, and has 6 F as neighbours. An O and an F have also traded sites 8 Å from that atom, which gives 0.2 eV of that gain. The whole face can rebuild to a lower form. Its own record lists a doubt.", "r²SCAN+rVV10": 4.59, "HSE06-D3(BJ)": 4.2, "rev-vdW-DF2": 3.91, "RPBE": 3.02, "ωB97M-V": 4.55}, {"member": "OH", "note": "[surface] + 4 H₂O → [vacancy] + Zr(OH)₄ + 4 HF. It starts from a rebuilt surface, 0.85 eV below the prepared one in r²SCAN+rVV10, in which the Zr atom has already come out onto the surface, 6.4 Å from its site, and has 6 F as neighbours. An O and an F have also traded sites 8 Å from that atom, which gives 0.2 eV of that gain. The whole face can rebuild to a lower form. Its own record lists a doubt.", "r²SCAN+rVV10": 5.04, "HSE06-D3(BJ)": 4.69, "rev-vdW-DF2": 4.4, "RPBE": 3.39, "ωB97M-V": 4.94}, {"member": "OiPr", "note": "[surface] + 4 iPrOH → [vacancy] + Zr(OiPr)₄ + 4 HF. It starts from a rebuilt surface, 0.85 eV below the prepared one in r²SCAN+rVV10, in which the Zr atom has already come out onto the surface, 6.4 Å from its site, and has 6 F as neighbours. An O and an F have also traded sites 8 Å from that atom, which gives 0.2 eV of that gain. The whole face can rebuild to a lower form. Its own record lists a doubt.", "r²SCAN+rVV10": 4.5, "HSE06-D3(BJ)": 4.03, "rev-vdW-DF2": 3.81, "RPBE": 3.11, "ωB97M-V": 4.41}, {"member": "SCH₃", "note": "[surface] + 4 CH₃SH → [vacancy] + Zr(SCH₃)₄ + 4 HF. It starts from a rebuilt surface, 0.85 eV below the prepared one in r²SCAN+rVV10, in which the Zr atom has already come out onto the surface, 6.4 Å from its site, and has 6 F as neighbours. An O and an F have also traded sites 8 Å from that atom, which gives 0.2 eV of that gain. The whole face can rebuild to a lower form. Its own record lists a doubt.", "r²SCAN+rVV10": 6.23, "HSE06-D3(BJ)": 5.7, "rev-vdW-DF2": 5.66, "RPBE": 4.9, "ωB97M-V": 6.49}, {"member": "acac", "note": "[surface] + 4 Hacac → [vacancy] + Zr(acac)₄ + 4 HF. It starts from a rebuilt surface, 0.85 eV below the prepared one in r²SCAN+rVV10, in which the Zr atom has already come out onto the surface, 6.4 Å from its site, and has 6 F as neighbours. An O and an F have also traded sites 8 Å from that atom, which gives 0.2 eV of that gain. The whole face can rebuild to a lower form. Its own record lists a doubt.", "r²SCAN+rVV10": 2.73, "HSE06-D3(BJ)": 2.64, "rev-vdW-DF2": 2.54, "RPBE": 2.87, "ωB97M-V": 2.44}, {"member": "hfac", "note": "[surface] + 4 Hhfac → [vacancy] + Zr(hfac)₄ + 4 HF. It starts from a rebuilt surface, 0.85 eV below the prepared one in r²SCAN+rVV10, in which the Zr atom has already come out onto the surface, 6.4 Å from its site, and has 6 F as neighbours. An O and an F have also traded sites 8 Å from that atom, which gives 0.2 eV of that gain. The whole face can rebuild to a lower form. Its own record lists a doubt.", "r²SCAN+rVV10": 2.05, "HSE06-D3(BJ)": 2.06, "rev-vdW-DF2": 1.89, "RPBE": 2.29, "ωB97M-V": 1.91}, {"member": "tfac", "note": "[surface] + 4 Htfac → [vacancy] + Zr(tfac)₄ + 4 HF. It starts from a rebuilt surface, 0.85 eV below the prepared one in r²SCAN+rVV10, in which the Zr atom has already come out onto the surface, 6.4 Å from its site, and has 6 F as neighbours. An O and an F have also traded sites 8 Å from that atom, which gives 0.2 eV of that gain. The whole face can rebuild to a lower form. Its own record lists a doubt.", "r²SCAN+rVV10": 2.38, "HSE06-D3(BJ)": 2.33, "rev-vdW-DF2": 2.22, "RPBE": 2.63, "ωB97M-V": 2.09}], "agreement": {"margin": 0.03, "all methods but RPBE": {"on_each_member's_sign": {"agree": 18, "disagree": 0}, "on_each_pair's_order": {"agree": 144, "disagree": 7, "too_close_to_tell": 2}}, "all methods": {"on_each_member's_sign": {"agree": 18, "disagree": 0}, "on_each_pair's_order": {"agree": 127, "disagree": 23, "too_close_to_tell": 3}}, "HSE06-D3(BJ) against r²SCAN+rVV10": {"on_each_member's_sign": {"agree": 18, "disagree": 0}, "on_each_pair's_order": {"agree": 147, "disagree": 4, "too_close_to_tell": 2}, "mean_difference": -0.377, "mean_absolute_difference_as_percent_of_the_mean_size": 6.7, "mean_absolute_difference_in_changes_between_members_as_percent_of_their_mean_size": 8.1}, "rev-vdW-DF2 against r²SCAN+rVV10": {"on_each_member's_sign": {"agree": 18, "disagree": 0}, "on_each_pair's_order": {"agree": 150, "disagree": 1, "too_close_to_tell": 2}, "mean_difference": -0.493, "mean_absolute_difference_as_percent_of_the_mean_size": 8.7, "mean_absolute_difference_in_changes_between_members_as_percent_of_their_mean_size": 6.9}, "ωB97M-V against r²SCAN+rVV10": {"on_each_member's_sign": {"agree": 18, "disagree": 0}, "on_each_pair's_order": {"agree": 148, "disagree": 2, "too_close_to_tell": 3}, "mean_difference": -0.0422, "mean_absolute_difference_as_percent_of_the_mean_size": 2.7, "mean_absolute_difference_in_changes_between_members_as_percent_of_their_mean_size": 5.8}, "RPBE against r²SCAN+rVV10": {"on_each_member's_sign": {"agree": 18, "disagree": 0}, "on_each_pair's_order": {"agree": 130, "disagree": 20, "too_close_to_tell": 3}, "mean_difference": -1.17, "mean_absolute_difference_as_percent_of_the_mean_size": 22.0, "mean_absolute_difference_in_changes_between_members_as_percent_of_their_mean_size": 22.4}}}]}